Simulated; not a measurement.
{"formula": "Tb2BiO2", "space_group": "I4/mmm", "property": "optical response and colour of a metal", "method": {"name": "r²SCAN", "program": "our DFT code", "known_error": "In our tests on 21 metals, its reflectance near 633 nm missed the measured one by 4 percentage points in the median, but by 19 to 28 in copper, TiN and AuAl₂, and in an earlier test by 38 in VN."}, "notes": ["The spectrum is that of independent particles, without local fields or spin–orbit coupling. The free electrons' damping isn't calculated, but taken as 0.1 eV. The transitions between bands are smeared by 0.1 eV, and their lifetimes, which would smooth peaks and dips, are left out.", "The 4f electrons of Tb are held in the core, so every transition from or to them is missing.", "The lowest plasmon is taken as the first energy at which ε₁ rises through zero with an ε₂ under 2, or under 5 if that zero is sharp. The strongest peak of energy loss can lie far higher.", "The remaining notes are on the crystal's structure and ground state.", "Tb is calculated as trivalent, with its 4f electrons held in the core, so their moment and levels are left out. Its PAW file is pslibrary's, regenerated with an added f projector that was set by agreement with VASP.", "The ground state's values with spin–orbit coupling are our DFT code's without it, plus the changes that VASP finds in r²SCAN, since our DFT code can't add it with our PAW files that hold 4f electrons in the core."], "structure": {"cell": {"a": 3.879, "c": 13.531}, "sites": [["Tb", "4e", 0, 0, 0.3324], ["Bi", "2a", 0, 0, 0], ["O", "4d", 0, 0.5, 0.25]], "relaxed_in": "r²SCAN", "starting_structure": "a calculated one from the Materials Project"}, "values": {"unscreened_plasma_energy_of_free_electrons_eV": 4.76, "least_unscreened_plasma_energy_over_polarisations_eV": 0.26, "polarisation_of_plasmon_and_onset": "across c", "lowest_plasmon_eV": 2.31, "interband_onset_eV": null, "width_of_clear_window_above_plasmon_eV": 0.43, "reflectance_percent": {"450 nm": 16, "550 nm": 39, "633 nm": 64, "650 nm": 65}, "permittivity_at_633_nm": {"ε1": 0.46, "ε2": 0.45}, "dip_in_reflectance": {"wavelength_nm": 510, "reflectance_percent": 9}, "interband_ε2": {"0.5 eV": 10, "0.75 eV": 2.1, "1 eV": 0.83, "1.25 eV": 0.38, "1.5 eV": 0.21, "2 eV": 0.14, "3 eV": 1.4, "5 eV": 8.8}, "colour_CIELAB": {"L*": 68, "a*": 28, "b*": 38, "C*": 47}, "sunlight_absorbed_by_an_opaque_piece_percent": 46, "daylight_through_a_10_nm_film_percent": 84, "width_of_hyperbolic_range_eV": 1.95, "absorption_of_a_small_sphere_in_water_um2_per_um3": {"400 to 700 nm": 27, "700 to 1350 nm": 3.3}, "mean_interband_ε2_from_800_to_2500_nm": 1.7}, "ground_state": {"method": "r²SCAN", "program": "our DFT code", "energy_above_hull_meV_per_atom": 0, "magnetic_order_without_4f_moments": "none"}, "notes_on_the_results": {"notes": ["A reflectance is a flat surface's at normal incidence, and the colour is that of its mirror reflection in daylight. They and ε are means over polarisations. The film is free-standing, and the sunlight is AM1.5G. The sphere is far smaller than the wavelength, and a value for a range is a mean over photon energy. The dip is the lowest clear local minimum from 390 to 750 nm, and its place is only rough.", "The crystal is so anisotropic that the film is calculated from the whole tensor of ε, and not from its mean. The film's value is the daylight that passes through flat grains which are much wider than the wavelength, averaged over all their orientations, for unpolarised light that falls face on. A single crystal 10 nm thick would pass 74 to 94%, depending on its orientation. A film whose grains are far smaller than its thickness would pass 83%, by Bruggeman's effective medium. We haven't tested either model of the grains against a measured film, and grains of a size between them can give a value outside both.", "The free electrons' plasma energy is 4.76 eV (5.8 across c and 0.3 along c). The plasmon is given for light polarised across c, where the crystal conducts best. With the transitions between bands, the lowest plasmon lies at 2.31 eV, where that polarisation's ε₁ rises through zero and ε₂, with the free electrons' part, is 0.41. By axis, the lowest plasmons are: 2.31 eV across c and 7.89 eV along c.", "Up to 8 eV, the mean ε₂ of the transitions between bands has a local peak of 11 at 4.7 eV. For light polarised across c, the ε₂ of the transitions between bands is already over 1 at 0.3 eV, the lowest energy that is looked at, so no onset is given. But it falls under 1 higher up. Counting only energies below 5 eV, it stays there longest from 1.07 eV, and that stretch ends at 2.73 eV. It stays under 1 from the plasmon up to 2.73 eV, which is a clear window of 0.43 eV.", "At 633 nm, by axis, ε is −3.3 + 0.63i across c and 7.9 + 0.09i along c. Depending on the polarisation, it reflects 85% across c and 23% along c, a contrast of 62 points.", "Between 0.5 and 5 eV, a small sphere of it in water absorbs with its most prominent peak at 1.94 eV, where its cross-section for each volume is 212 μm² per μm³ and ε is −3.5 + 0.65i for the polarisation that absorbs most. The sphere's plasmon needs ε₁ near −3.5 and a small ε₂.", "From 0.3 eV, the lowest energy that is looked at, to 2.25 eV the crystal is hyperbolic: ε₁ is negative for one polarisation and positive for another, and in both larger in size than ε₂. The loss matters least at 1.44 eV, where ε is −12 + 1.5i across c and 7.4 + 0.01i along c. Its upper end is set by the negative ε₁, and just beyond it ε is −0.39 + 0.43i across c."]}, "run_times": {"this_property": ["Our DFT code, r²SCAN single point with independent-particle optics (5 atoms, 576 k-points, 40 empty bands): 4.2 min on 4 vCPUs (AMD EPYC)."]}}